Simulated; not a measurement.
{"formula": "Y3IrAl3GeSi", "space_group": "P-6", "property": "Mössbauer parameters", "of": {"nucleus": "193Ir"}, "method": {"name": "r²SCAN", "program": "dft", "known_error": "These runs use's own PAW data, which differ from the ground state's."}, "notes": ["Spin–orbit coupling is left out, which can move the gradients at and beside Ir. In our tests it moved some heavy elements' by next to nothing, and Bi's in Bi₂Se₃ by over half."], "structure": {"cell": {"a": 6.93, "c": 4.221}, "sites": [["Y", "3j", 0.416, 0.0013, 0], ["Ir", "1a", 0, 0, 0], ["Al", "3k", 0.2307, 0.2267, 0.5], ["Ge", "1d", "1/3", "2/3", 0.5], ["Si", "1f", "2/3", "1/3", 0.5]], "relaxed_in": "r²SCAN", "starting_structure": "a calculated one from the Open Quantum Materials Database"}, "values": {"sites": {"Ir": {"isomer_shift_mm_per_s": 0.75, "quadrupole_splitting_mm_per_s": 0.2, "Vzz_1e21_V_per_m2": 1.32, "asymmetry": 0, "Vzz_axis": "along c"}}}, "ground_state": {"method": "r²SCAN", "program": "dft", "energy_above_hull_meV_per_atom": 0, "magnetic_order": "none"}, "notes_on_the_results": {"notes": ["The parameters are for atoms at rest. Velocities are for the γ ray of 73 keV. The splitting has the sign of eQVzz, for the ground level's tabulated quadrupole moment Q of +751 mb (Stone, IAEA, INDC(NDS)-0833, 2021).", "At Ir, a coarser mesh of k-points changes the quadrupole splitting by 0.02 mm/s.", "By Löwdin's projections in the DFT code, Ir's d orbitals hold 8.10 electrons, and dxy + dx²−y² − (dxz + dyz)/2 − dz² is +0.14, with z along the axis of Vzz. These counts move charge from anions to cations, so they compare only between sites with like neighbours, and to about 0.03 electron. A positive imbalance makes Vzz more positive, but uneven p orbitals, which aren't counted, often outweigh it.", "The isomer shift is against Ir metal, from the density at the nucleus by a straight line that is fitted to the measured shifts of 7 sites. So few sites make the known error itself unsure, and five of them are complex ions, which we calculated in salts of our own choice."]}, "run_times": {"this_property": ["r²SCAN single point with electric field gradients (9 atoms, 2,736 k-points): 1.9 min on 4 vCPUs (Intel Xeon).", "r²SCAN single point with electric field gradients on a coarser k-mesh as a check (9 atoms, 1,215 k-points): 1.7 min on 4 vCPUs (Intel Xeon).", "r²SCAN single point (9 atoms, 588 k-points): 26 s on 4 vCPUs (AMD EPYC).", "Together these used 16 vCPU-minutes."]}}